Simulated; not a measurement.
{"material": "amorphous SiO₂/largely crystalline HfO₂ with an oxide layer of 50% Ce and 50% Gd", "family": "dipole layers between amorphous silica and largely crystalline hafnia", "design": {"dopant": "Ce", "codopant": "Gd", "share": 50}, "added_cations_1e14_per_cm2": {"Ce": 3.63, "Gd": 3.63}, "method": "Learned potentials made this structure. NEP89 quenched the two films, and PET-MAD relaxed them, and then, with every mass set to 25 u, melted the middle of the stack at 5000 K, held it at 3200 K for 4.5 ps, cooled it to 1400 K in 9 ps and then to 100 K, and relaxed it. r²SCAN in VASP at 420 eV (PAW, Γ point, dipole correction) then relaxed it for up to 12 steps, towards 0.12 eV/Å. Atoms tagged 0 stayed where the potentials put them, and those tagged 2 moved as one body. A threshold shift is the vacuum step of a blank, which is the same stack with a layer of HfO₂, less this stack's. The learned potential is poor for open 4f shells, so it melted Y in place of Gd, and only the DFT relaxation tells the two apart. There Gd is trivalent, with its 4f electrons held in the core, so their levels are left out of the gap. Our DFT code has no PAW file of Eu, Gd or Yb with 4f in the core, so VASP calculated these cells. The undoped ones are our DFT code's.", "check_against_measurements": "This method missed its check: for six elements, differences between mean shifts were 0.32 V off, where 0.25 was allowed and predicting no change gives 0.44. That supports a large change's direction, and not its size. The other quantities are unchecked. No measured shift was compared for Ce. Measured with Gd alone, in other stacks: about −0.35 V from a cap of unknown dose, though +0.11 V without the gate's silicon overlayer (Caraveo-Frescas et al., Applied Physics Letters, 2012).", "limits": "There is no silicon channel, gate metal or fixed charge, and the layer was put at the interface by hand. The potentials have no explicit long-range electrostatics. PET-MAD's energies favour large dipoles more than r²SCAN's do, so it probably exaggerates differences between layers. The slab's free faces can set its gap. The melt's height is fixed by an assumed volume for each oxide, which the added thickness mostly repeats.", "note": "This is one small glass. Its step scatters from glass to glass by 0.6 to 1.2 V, depending on the layer, so only the mean of many is a prediction. A state's shares are of its weight inside VASP's PAW spheres, and another division would give other shares.", "zero_of_the_shifts": "The blank only adds HfO₂ to HfO₂, which should shift nothing, yet its vacuum step lies 0.26 ± 0.05 V from that of the stack with no layer, for an unknown cause. So the zero of these shifts is unsure by about that much, and those from the blank were mostly more negative than the measured ones.", "threshold_shift_of_all_cells_V": {"mean": -0.372, "standard_error": 0.061, "cells": 125, "mean_from_the_stack_with_no_layer": -0.116}, "r2SCAN": {"vacuum_step_hafnia_less_silica_eV": -0.005, "slab_gap_eV": 0.459, "highest_filled_state_shares": {"O": 0.94, "Si": 0.0, "Hf": 0.06, "Gd": 0.0, "Ce": 0.0}, "lowest_empty_state_shares": {"O": 0.01, "Si": 0.0, "Hf": 0.0, "Gd": 0.0, "Ce": 0.99}, "threshold_shift_V": -1.918, "largest_force_left_eV_per_angstrom": 0.161, "dopants": {"Ce": {"effective_coordination_number": 4.2, "oxygen_bond_angstrom": 2.202, "share_of_its_oxygens_on_Si": 0.26, "share_of_its_oxygens_on_Hf": 0.63}, "Gd": {"effective_coordination_number": 5.12, "oxygen_bond_angstrom": 2.272, "share_of_its_oxygens_on_Si": 0.33, "share_of_its_oxygens_on_Hf": 0.67}}, "Si_O_Si_bridges": 42, "oxygens_on_one_Si": 12, "O_O_bonds": 0}, "structure_from_the_learned_potentials": {"cell_angstrom": [10.5, 10.5, 29.0], "elements": "O O O O O Si O Si O O O O Si O Si O Si O Si O O O O Si O Si Si Si O Si O O O Si O Si Si O Si Si O O Si O O Si O Si O O O O O O O Si Si O O O O Si O O O O O O Si O O Si O O O O Hf O Hf Hf Hf Hf O O O O O O O Hf O O O O O O Hf O Hf Hf O O O O O O Hf O O O O Hf O Hf O O O Hf O Hf O O O O Hf O O O O O Hf Hf Hf O O Hf Hf O O Hf O Hf Hf Hf Gd O O O O Gd Gd Ce O O Gd Ce O Ce O O O O O O O Ce", "tags": "1110100010101001100111111110100100011111110100100011001110100000010000101121112222212122212111212212111121221121212122222211221222121111121121121111111111111111111111", "positions_angstrom": [[4.207, 1.868, 10.004], [2.701, 7.86, 9.864], [6.024, 3.292, 11.373], [7.817, 4.798, 7.815], [1.196, 5.523, 14.132], [1.522, 1.25, 6.064], [5.402, 3.393, 7.558], [4.64, 0.647, 6.196], [7.272, 5.278, 18.343], [2.52, 8.545, 5.244], [4.198, 4.422, 9.645], [1.077, 5.396, 6.545], [4.393, 0.497, 9.234], [9.558, 6.74, 7.776], [8.636, 4.002, 6.659], [9.598, 0.972, 9.238], [3.462, 7.523, 11.28], [3.071, 0.876, 5.95], [10.462, 2.067, 8.418], [4.97, 6.92, 10.88], [4.524, 6.934, 16.679], [7.442, 6.705, 9.511], [3.423, 1.964, 14.988], [0.871, 5.869, 12.573], [9.144, 2.778, 11.134], [9.904, 0.472, 13.502], [8.154, 4.832, 15.486], [1.106, 8.886, 5.962], [8.119, 0.513, 16.326], [4.436, 5.568, 5.563], [0.708, 10.421, 5.502], [0.644, 3.018, 9.569], [4.964, 9.688, 5.562], [10.241, 6.297, 6.357], [1.336, 2.779, 5.459], [8.457, 6.335, 13.15], [4.502, 3.257, 10.785], [7.779, 0.618, 11.05], [6.473, 10.129, 11.228], [9.275, 1.147, 10.814], [3.711, 8.513, 12.542], [9.54, 5.108, 9.878], [2.011, 4.146, 6.091], [0.523, 0.382, 14.685], [1.316, 8.785, 7.588], [4.153, 4.334, 8.043], [3.491, 3.344, 12.007], [5.995, 3.208, 6.034], [0.04, 7.7, 5.579], [4.352, 5.691, 7.184], [9.943, 6.612, 12.453], [3.466, 9.155, 15.499], [7.597, 3.036, 5.928], [9.241, 5.176, 5.69], [2.963, 10.256, 9.088], [10.26, 3.872, 10.613], [6.616, 7.096, 10.88], [9.753, 3.099, 7.4], [7.304, 6.177, 12.025], [5.626, 4.54, 5.169], [3.855, 8.33, 7.483], [4.02, 8.399, 5.854], [4.667, 7.1, 5.117], [5.421, 1.825, 5.43], [1.115, 1.322, 7.61], [5.469, 10.051, 9.975], [2.792, 3.655, 7.444], [5.012, 0.698, 7.78], [2.661, 8.774, 8.506], [3.067, 4.83, 5.049], [9.24, 1.95, 13.789], [8.626, 5.834, 8.745], [1.257, 3.289, 15.944], [8.586, 8.521, 19.545], [2.178, 2.091, 23.949], [6.105, 1.8, 14.653], [3.749, 4.126, 19.856], [8.077, 3.277, 15.97], [7.427, 8.489, 23.522], [2.176, 5.903, 22.427], [0.427, 8.49, 23.525], [0.428, 3.238, 23.524], [7.428, 7.016, 22.134], [9.101, 5.612, 20.277], [0.426, 9.74, 21.94], [5.136, 3.358, 16.789], [0.428, 1.767, 22.135], [5.678, 7.344, 23.948], [0.428, 4.49, 21.942], [5.534, 5.264, 17.293], [9.175, 9.783, 23.896], [5.769, 0.426, 12.424], [4.515, 5.874, 19.025], [9.252, 0.76, 20.351], [9.176, 2.091, 23.948], [3.919, 2.363, 18.844], [3.928, 8.489, 23.526], [7.426, 1.766, 22.134], [3.865, 0.317, 19.252], [5.676, 5.902, 22.426], [2.765, 0.676, 17.415], [1.729, 3.212, 19.843], [6.763, 5.566, 15.741], [6.022, 9.348, 15.048], [2.177, 7.342, 23.951], [8.413, 4.804, 13.834], [5.676, 0.653, 22.424], [9.177, 7.342, 23.95], [5.517, 0.317, 17.559], [7.071, 8.327, 17.255], [3.925, 4.488, 21.943], [0.427, 1.546, 19.644], [7.426, 9.74, 21.939], [6.641, 1.848, 16.759], [3.925, 9.739, 21.941], [9.487, 5.448, 16.182], [2.174, 9.784, 23.899], [2.176, 0.654, 22.425], [0.427, 7.017, 22.136], [9.177, 0.654, 22.423], [5.677, 2.093, 23.949], [5.676, 4.534, 23.901], [2.262, 5.818, 20.212], [5.569, 0.453, 20.301], [7.427, 3.238, 23.525], [3.927, 1.766, 22.136], [0.545, 5.913, 18.201], [3.927, 7.015, 22.138], [7.425, 4.49, 21.942], [2.174, 4.533, 23.902], [7.633, 3.919, 19.763], [9.177, 5.903, 22.426], [2.806, 6.915, 18.362], [0.169, 0.895, 17.794], [5.705, 3.898, 20.147], [3.161, 2.612, 16.911], [1.006, 5.295, 16.321], [9.176, 4.532, 23.898], [3.955, 8.768, 18.556], [8.061, 9.068, 15.402], [5.677, 9.784, 23.898], [0.437, 4.766, 19.864], [5.192, 8.894, 16.885], [3.927, 3.238, 23.526], [4.508, 0.171, 14.148], [1.986, 7.056, 16.317], [8.76, 9.885, 13.703], [3.782, 5.137, 14.591], [10.318, 0.505, 11.882], [7.486, 10.448, 19.48], [9.878, 1.92, 16.032], [8.91, 7.176, 18.255], [8.192, 7.366, 14.311], [1.394, 8.436, 18.493], [2.53, 3.535, 13.804], [7.131, 2.462, 13.004], [2.142, 0.572, 20.258], [3.49, 7.095, 14.556], [9.707, 3.247, 19.334], [9.733, 8.583, 16.537], [0.679, 4.396, 11.848], [6.984, 8.61, 11.357], [2.278, 6.511, 12.002], [7.348, 2.217, 18.599], [2.788, 4.685, 17.542], [1.258, 9.524, 16.8]]}, "structure_after_r2SCAN": {"cell_angstrom": [10.5, 10.5, 29.0], "elements": "O O O O O Si O Si O O O O Si O Si O Si O Si O O O O Si O Si Si Si O Si O O O Si O Si Si O Si Si O O Si O O Si O Si O O O O O O O Si Si O O O O Si O O O O O O Si O O Si O O O O Hf O Hf Hf Hf Hf O O O O O O O Hf O O O O O O Hf O Hf Hf O O O O O O Hf O O O O Hf O Hf O O O Hf O Hf O O O O Hf O O O O O Hf Hf Hf O O Hf Hf O O Hf O Hf Hf Hf Gd O O O O Gd Gd Ce O O Gd Ce O Ce O O O O O O O Ce", "tags": "1110100010101001100111111110100100011111110100100011001110100000010000101121112222212122212111212212111121221121212122222211221222121111121121121111111111111111111111", "positions_angstrom": [[4.259, 1.851, 9.99], [2.639, 7.837, 9.836], [5.919, 3.275, 11.502], [7.817, 4.798, 7.815], [1.069, 5.524, 14.113], [1.522, 1.25, 6.064], [5.402, 3.393, 7.558], [4.64, 0.647, 6.196], [7.031, 5.136, 18.216], [2.52, 8.545, 5.244], [4.21, 4.413, 9.644], [1.077, 5.396, 6.545], [4.392, 0.478, 9.226], [9.558, 6.74, 7.776], [8.636, 4.002, 6.659], [9.593, 0.963, 9.218], [3.383, 7.511, 11.256], [3.071, 0.876, 5.95], [10.462, 2.067, 8.418], [4.898, 6.928, 10.849], [4.394, 6.803, 16.535], [7.416, 6.702, 9.472], [3.167, 1.778, 14.844], [0.761, 5.863, 12.551], [9.106, 2.741, 11.103], [9.732, 0.387, 13.487], [7.946, 4.682, 15.36], [1.106, 8.886, 5.962], [7.903, 0.404, 16.244], [4.436, 5.568, 5.563], [0.708, 10.421, 5.502], [0.634, 3.02, 9.57], [4.964, 9.688, 5.562], [10.241, 6.297, 6.357], [1.336, 2.779, 5.459], [8.336, 6.276, 13.09], [4.45, 3.241, 10.794], [7.715, 0.604, 10.962], [6.456, 10.078, 11.177], [9.221, 1.116, 10.787], [3.598, 8.532, 12.491], [9.517, 5.101, 9.88], [2.011, 4.146, 6.091], [0.304, 0.216, 14.697], [1.316, 8.785, 7.588], [4.153, 4.334, 8.043], [3.32, 3.293, 11.903], [5.995, 3.208, 6.034], [0.04, 7.7, 5.579], [4.352, 5.691, 7.184], [9.829, 6.591, 12.405], [3.254, 8.954, 15.388], [7.597, 3.036, 5.928], [9.241, 5.176, 5.69], [2.953, 10.255, 9.09], [10.209, 3.844, 10.604], [6.552, 7.07, 10.824], [9.753, 3.099, 7.4], [7.189, 6.124, 11.963], [5.626, 4.54, 5.169], [3.855, 8.33, 7.483], [4.02, 8.399, 5.854], [4.667, 7.1, 5.117], [5.421, 1.825, 5.43], [1.115, 1.322, 7.61], [5.435, 9.978, 9.936], [2.792, 3.655, 7.444], [5.012, 0.698, 7.78], [2.661, 8.774, 8.506], [3.067, 4.83, 5.049], [9.158, 1.909, 13.748], [8.626, 5.834, 8.745], [1.088, 3.158, 15.864], [8.409, 8.367, 19.446], [1.908, 2.051, 23.76], [5.824, 1.587, 14.596], [3.498, 3.986, 19.703], [7.706, 3.1, 15.684], [7.158, 8.449, 23.333], [1.906, 5.863, 22.238], [0.157, 8.45, 23.336], [0.158, 3.199, 23.336], [7.158, 6.976, 21.945], [8.855, 5.484, 20.094], [0.157, 9.701, 21.751], [4.889, 3.2, 16.674], [0.158, 1.728, 21.946], [5.408, 7.304, 23.76], [0.158, 4.45, 21.753], [5.304, 5.109, 17.178], [8.905, 9.743, 23.707], [5.735, 0.339, 12.38], [4.302, 5.742, 18.895], [8.968, 0.746, 20.175], [8.906, 2.051, 23.759], [3.606, 2.199, 18.714], [3.658, 8.449, 23.337], [7.156, 1.726, 21.945], [3.615, 0.173, 19.157], [5.407, 5.862, 22.238], [2.614, 0.466, 17.251], [1.492, 3.122, 19.794], [6.591, 5.465, 15.664], [5.808, 9.203, 14.957], [1.907, 7.302, 23.762], [8.282, 4.736, 13.73], [5.406, 0.613, 22.235], [8.907, 7.302, 23.761], [5.304, 0.175, 17.476], [6.866, 8.268, 17.179], [3.655, 4.449, 21.754], [0.186, 1.476, 19.543], [7.157, 9.7, 21.75], [6.367, 1.694, 16.663], [3.655, 9.699, 21.752], [9.318, 5.107, 16.115], [1.905, 9.744, 23.71], [1.906, 0.614, 22.236], [0.158, 6.977, 21.946], [8.907, 0.614, 22.234], [5.407, 2.053, 23.76], [5.406, 4.494, 23.712], [2.01, 5.737, 20.054], [5.323, 0.388, 20.146], [7.157, 3.198, 23.336], [3.657, 1.727, 21.947], [0.316, 5.851, 18.076], [3.657, 6.975, 21.949], [7.155, 4.45, 21.752], [1.904, 4.494, 23.713], [7.39, 3.785, 19.621], [8.908, 5.863, 22.237], [2.587, 6.83, 18.326], [0.03, 0.758, 17.704], [5.459, 3.708, 19.908], [2.934, 2.426, 16.776], [0.85, 5.156, 16.284], [8.907, 4.492, 23.709], [3.775, 8.615, 18.462], [7.843, 9.002, 15.336], [5.408, 9.744, 23.709], [0.196, 4.661, 19.706], [4.98, 8.771, 16.786], [3.657, 3.198, 23.337], [4.247, -0.04, 13.963], [1.83, 6.922, 16.285], [8.484, 9.9, 13.626], [3.602, 4.938, 14.549], [10.217, 0.429, 11.88], [7.245, 10.273, 19.317], [9.637, 1.902, 16.073], [8.647, 7.017, 18.132], [8.049, 7.302, 14.251], [1.22, 8.352, 18.436], [2.274, 3.386, 13.693], [6.985, 2.313, 13.103], [1.88, 0.483, 20.098], [3.309, 6.928, 14.534], [9.525, 3.171, 19.008], [9.497, 8.428, 16.436], [0.598, 4.368, 11.86], [6.972, 8.567, 11.307], [2.174, 6.511, 11.985], [7.163, 2.127, 18.415], [2.564, 4.523, 17.479], [1.04, 9.399, 16.706]]}, "run_times": ["melt and quench of 2 cells with the learned potential PET-MAD, 64 runs (166 atoms): 2,301 to 6,951 s each on 4 vCPUs (AMD EPYC, Intel Xeon).", "r²SCAN relaxation in VASP, 128 runs (166 atoms): 1,410 to 22,341 s each on 16 vCPUs (AMD EPYC, Intel Xeon).", "HSE06 single point in VASP, 4 runs (166 atoms): 1,555 to 2,785 s each on 16 vCPUs (AMD EPYC, Intel Xeon)."]}